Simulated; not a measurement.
{"formula": "Ca2AgSn8", "space_group": "P4/mmm", "property": "electric field gradients and quadrupole couplings", "method": {"name": "r²SCAN", "program": "dft", "known_error": "In our tests on 74 crystals, 83 quadrupole couplings of various elements lay typically 10% from the measured ones, and within 25% four times in five, though small ones can be far off."}, "notes": ["The gradients are for atoms at rest. Vzz is the tensor's principal value of largest size. A coupling is the size of eQVzz/h, for the isotope's tabulated quadrupole moment Q (Stone, IAEA, INDC(NDS)-0833, 2021). A site's number counts its element's sites in the structure's order.", "Spin–orbit coupling is left out, which can move the gradients at and beside Sn. In our tests it moved some heavy elements' by next to nothing, and Bi's in Bi₂Se₃ by over half.", "The remaining notes are on the crystal's structure and ground state.", "r²SCAN puts grey tin, the reference for Sn, about 0.1 eV per atom too far below white tin, the metal (against the real difference in Mehl et al., arXiv:2010.07168). So a metal's formation energy can be about 0.1 eV too high for each Sn atom, as our fit to measured intermetallics also finds, with a wide scatter. That changes its energy above the hull only where elemental Sn is a competing phase."], "caution": "Some of these results are doubtful; see the notes after them.", "structure": {"cell": {"a": 4.753, "c": 12.946}, "sites": [["Ca", "2g", 0, 0, 0.3205], ["Ag", "1a", 0, 0, 0], ["Sn", "2e", 0, 0.5, 0.5], ["Sn", "2h", 0.5, 0.5, 0.3142], ["Sn", "4i", 0, 0.5, 0.1323]], "relaxed_in": "r²SCAN", "starting_structure": "a calculated one from the Alexandria database"}, "values": {"sites": {"Ca": {"Vzz_1e21_V_per_m2": 0.26, "asymmetry": 0.0, "Vzz_axis": "along c", "isotope": "43Ca", "quadrupole_coupling_size_MHz": 0.253, "highest_NQR_line_MHz": 0.054}, "Ag": {"Vzz_1e21_V_per_m2": 0.53, "asymmetry": 0.0}, "Sn1": {"Vzz_1e21_V_per_m2": 13.9, "asymmetry": 0.02}, "Sn2": {"Vzz_1e21_V_per_m2": 13.8, "asymmetry": 0.0}, "Sn3": {"Vzz_1e21_V_per_m2": 8.04, "asymmetry": 0.22}}}, "ground_state": {"method": "r²SCAN", "program": "dft", "energy_above_hull_meV_per_atom": 122, "magnetic_order": "none"}, "notes_on_the_results": {"notes": ["At Ag, Sn1, Sn2 and Sn3, a coarser mesh of k-points may change the gradient by up to a quarter, or by 0.04 × 10²¹ V/m² where it is small."]}, "run_times": {"this_property": ["r²SCAN single point with electric field gradients (11 atoms, 726 k-points): 10 s on 16 vCPUs (AMD EPYC).", "r²SCAN single point with electric field gradients (11 atoms, 324 k-points): 21 s on 4 vCPUs (AMD EPYC).", "Together these used 4.1 vCPU-minutes."]}}